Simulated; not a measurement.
{"formula": "KLi2Bi3S6", "space_group": "C2/m", "property": "band gap", "method": {"name": "HSE06, without phonons or spin–orbit coupling, but for the values that name the coupling", "program": "dft", "known_error": "In our tests on 56 compounds of Tl, Pb or Bi, HSE06 without spin–orbit coupling missed the measured gap by 0.5 eV on average, and was usually too wide."}, "notes": ["HSE06's band edges were sought on its k-mesh, at points where the ground state's bands lie at or near their edges, and where its own levels pointed to a narrower gap. So a place that symmetry doesn't fix is usually taken from those bands, and is only rough.", "The change that spin–orbit coupling makes to the gap is from HSE06 made self-consistent with it.", "In our tests on 16 gaps under 4 eV, HSE06 with the coupling was 0.2 eV narrower than measured on average, and it can be 1 eV narrower in an ionic crystal.", "Coordinates of k are in the reciprocal axes of the conventional cell."], "values": {"band_gap_eV": 1.93, "gap_type": "indirect", "valence_top_at": "near k = (0, 0.23, 0)", "conduction_bottom_at": "zone-boundary point k = (1, 0, −0.5)", "least_direct_gap_eV": 2.17, "least_direct_gap_at": "zone-boundary point k = (1, 0, −0.5)", "band_gap_with_spin_orbit_eV": 1.37, "least_direct_gap_with_spin_orbit_eV": 1.6}, "structure": {"cell": {"a": 17.369, "b": 4.048, "c": 8.467, "beta": 102.37}, "sites": [["K", "2a", 0, 0, 0], ["Li", "4i", 0.3362, 0, 0.712], ["Bi", "2c", 0, 0, 0.5], ["Bi", "4i", 0.3325, 0, 0.1711], ["S", "4i", 0.1697, 0, 0.6124], ["S", "4i", 0.178, 0, 0.102], ["S", "4i", 0.4844, 0, 0.7198]], "relaxed_in": "r²SCAN", "starting_structure": "a calculated one from the Alexandria database"}, "ground_state": {"method": "r²SCAN", "program": "dft", "energy_above_hull_meV_per_atom": 28, "band_gap_eV": 1.6, "band_gap_with_spin_orbit_eV": 1.05, "magnetic_order": "none"}, "run_times": {"this_property": ["HSE06 single point with band energies, 2 runs (12 atoms): 12 s (15 k-points, bands at 2 k-points) and 34 s (36 k-points, bands at 4 k-points) on 16 vCPUs.", "HSE06+SOC single point with band energies (12 atoms, 15 k-points, bands at 2 k-points): 30 s on 16 vCPUs (AMD EPYC).", "Together these used 20 vCPU-minutes."]}}